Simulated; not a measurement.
{"property": "capture of carriers at a defect's level", "host": "zinc-blende GaAs", "formula": "GaAs", "space_group": "F-43m", "defect": "Ga on a site of As next to Si on a site of As", "symbol": "Ga_As–Si_As", "level": "(0/-1)", "series": ["Capture at the levels of Ga_As–Si_As in zinc-blende GaAs", "Capture at the (0/-1) level of Ga_As in zinc-blende GaAs, alone and with a neighbouring defect", "Capture at the (0/-1) level of Si_As in zinc-blende GaAs, alone and with a neighbouring defect"], "method": "Every value is calculated by DFT, and not measured, in our plane-wave PAW DFT code. Each is under its method's name: the screened hybrid HSE06; DD-r²SCAN, which is r²SCAN with a share of 1/ε∞ = 0.086 of unscreened exact exchange; the middle-range hybrid HISS; or plain r²SCAN, whose gap is too narrow. The cell has 216 sites, on r²SCAN's lattice, with one mean-value k-point and smooth cutoffs centred on 300 eV (HSE06 and HISS) and 360 eV (DD-r²SCAN and r²SCAN). The defect's runs and the band edges take large frozen cores for As. Each charge's start came from a search of many sites, shapes and spins in r²SCAN and HSE06, on an earlier build. HSE06 relaxed those starts. To find two states that a downhill path joins, one charge's structure is then given the other charge and relaxed. Each method relaxed both states at those spins, and followed each along the line through the minima, with closed shells kept unpolarised. Lower electronic states were searched for at both minima's structures, and not at the other points. The points take a looser SCF tolerance than the default, which moved a test's energy by under 0.2 meV. Where the carrier leaves its orbital on the defect, the difference of the two curves is extended as a straight line. Levels have Kumagai and Oba's correction (Phys. Rev. B 89, 195205), and count from that method's own band edges. The ions beyond the cell are added, as a second vibration that a point charge displaces, to the relaxation energies, Huang–Rhys factors, light, barriers and cross-sections. Cross-sections follow Alkauskas, Yan and Van de Walle (Phys. Rev. B 90, 075202), on each method's anharmonic curves. All take HSE06's electron–phonon coupling with the bands within 26 meV of the edge, uncorrected for the cell's charge, and a point charge's Sommerfeld factor at HSE06's harmonic mean mass. That analysis is by our own code. There is no spin–orbit coupling, dispersion term, vibrational entropy or narrowing of the gap by vibrations.", "lab_check": {"result": "This kind missed most of the marks that were set before it was compared with measurements. Only its levels passed. The figures are HSE06's, mostly for Si, Ge and GaN, and no gate oxide or silicon nitride was checked.", "levels": "Passed in HSE06 and DD-r²SCAN, and missed in the other two. 55 of 57 were found, and missed by 0.13 eV on average (10% of the gap), and by up to 0.67. DD-r²SCAN's missed by 0.13, HISS's by 0.18 and r²SCAN's by 0.28. Differences within a host missed by 0.14 eV, which is 90% of their mean size, though those over 0.2 eV had the right sign in 93% of pairs. The only three in oxides (Ga₂O₃ and ZnO) were all about 0.4 eV too shallow (34 to 71% of their depth). HSE06's gaps of GaN and AlN are 8% too narrow, and the other hybrids' 5 to 16% too wide. Oxides' gaps may be further off.", "relaxation_energies": "Missed. 20 were too large by 0.17 eV on average (53% of the measured mean), as an offset and not a factor, and the other hybrids' were larger still. In GaN about 0.07 eV of that comes from how the measured ones are defined. Changes within a host were good to 28%, and those over 0.1 eV had the right sign in 96% of pairs. Ten phonon energies were 37% too low, largely as they leave out the ions beyond the cell.", "light": "Missed. All 16 energies were too low, by 0.45 eV on average (17%; DD-r²SCAN's missed by 12% and HISS's by 11%) and by up to 1.3 in ZnO, though changes over 0.2 eV within a host all had the right sign. Ten widths in GaN were within 11% on average, but their order was unreliable.", "cross_sections": "Missed badly. 30 of 44 got a value. The 16 that release under three times their relaxation energy were off by a median factor of 10, and by up to 10⁵. The other 14 were off by a median factor of about 6,000, and by up to 10¹⁰ or more, nearly all too low, as were all 7 at attractive centres.", "barriers": "Missed. The cross-sections' own had a value for only 11, which missed by 0.02 eV on average, or as much as their size. Of the 16 classical barriers on the curves, 8 were under 0.1 eV, and the rest were 0.12 to 2.3 eV. So a high barrier or a small cross-section here doesn't show that the real capture is slow."}, "known_error": "A random sample, of 69 levels of 25 defects, was repeated in HSE06 in a cell about twice as large, at one k-point. In gaps over 2 eV the levels moved by 0.3% of the gap on average, the relaxation energies by 1.5% of their mean and the barriers by 5% of theirs. In narrower gaps those were 1.3%, 7% and 27%, the last mostly in a few cases. Cross-sections typically moved under twofold, but at worst by over 10⁵ (in Ge). By the later, fuller set of those repeats, about one in nine distances between the minima, and one in seven Huang–Rhys factors, moved by 10% or more. Searching 26 crossings in all coordinates changed their barriers by about 20% of their mean, and lowered 5 by over 0.1 eV. In a small cell, VASP's HSE06 repeated 172 sums of the two relaxation energies to 0.3% of their mean in the wider gaps, and to 0.5% in the narrower. In one more it ended in another electronic state, and was 55% higher. A barrier that rests on an extended curve is rough. Searching 61 defects again, with three times the random moves, found a lower state at 7 of their 183 stable charges (4%).", "definitions": "Q is the mass-weighted distance along the straight line from the higher charge's minimum (x = 0) to the lower's (x = 1). A charge's relaxation energy is its energy at the other's structure above its own minimum. Its phonon energy is from the cell's curvature along Q about that minimum, and its Huang–Rhys factor counts the phonons in its relaxation. A barrier on the curves is the least classical energy at which the two states meet, with the carrier at its band's edge. Tunnelling or a crossing off the line can make a real activation energy far lower, and a repulsive centre's field adds to it. Marcus's is (released − λ)²/4λ, for the mean relaxation energy λ, where the two are within twofold. A capture is inverted if it releases more than the final charge's relaxation energy. Light's energies are vertical ones, between the level and that band's edge. They're given where they lie in the gap and both charges keep the carrier on the defect, and don't show that it glows. A width is at half height, for a Gaussian. It takes one vibration along the line for all those in the cell, and so is narrower than they would give wherever soft and stiff ones both take part. A cross-section is for direct capture by many phonons alone, into one final structure, and is the coefficient over √(3kT/m), with the density-of-states mass. It leaves out capture through excited or hydrogen-like states, other vibrations, Auger capture and light, so a real one can be far larger. The carrier is taken to be in its band, though many oxides trap holes by themselves. A host's atom between the sites, with an empty site beside it, has sometimes just swung aside by about 1 Å, with its bonds whole. A small v is a vacancy.", "notes_with_values_in_HSE06_unless_they_name_another_method": ["Some of these results are doubtful; see the notes after them."], "band_gap_eV": {"HSE06": 1.35, "DD-r²SCAN": 1.35, "HISS": 1.72, "r²SCAN": 0.96}, "level_above_valence_band_eV": {"HSE06": 0.35, "DD-r²SCAN": 0.37, "HISS": 0.43, "r²SCAN": 0.23}, "distance_between_the_minima_u½Å": {"HSE06": 2.29, "DD-r²SCAN": 2.1, "HISS": 2.35, "r²SCAN": 2.02}, "longest_move_of_an_atom_Å": {"HSE06": 0.12, "DD-r²SCAN": 0.11, "HISS": 0.13, "r²SCAN": 0.12}, "part_of_each_relaxation_energy_from_ions_beyond_the_cell_eV": 0.01, "states": [{"charge": 0, "net_spin_μB": 1, "structure_in_HSE06": "One Ga lies on a 4-fold site of As, with 4 Ga at 2.40 to 2.98 Å. One Si lies on a 4-fold site of As, with 4 Ga at 2.36 to 2.45 Å. Those two atoms are 4.06 Å apart.", "relaxation_energy_eV": {"HSE06": 0.15, "DD-r²SCAN": 0.13, "HISS": 0.19, "r²SCAN": 0.09}, "phonon_energy_meV": {"HSE06": 15, "DD-r²SCAN": 15, "HISS": 17, "r²SCAN": 13}, "Huang_Rhys_factor": {"HSE06": 9.3, "DD-r²SCAN": 7.9, "HISS": 11.0, "r²SCAN": 6.4}}, {"charge": -1, "net_spin_μB": 0, "structure_in_HSE06": "One Ga lies on a 4-fold site of As, with 4 Ga at 2.39 to 2.99 Å. One Si lies on a 4-fold site of As, with 4 Ga at 2.36 to 2.44 Å. Those two atoms are 4.07 Å apart.", "relaxation_energy_eV": {"HSE06": 0.21, "DD-r²SCAN": 0.19, "HISS": 0.26, "r²SCAN": 0.14}, "phonon_energy_meV": {"HSE06": 18, "DD-r²SCAN": 18, "HISS": 20, "r²SCAN": 16}, "Huang_Rhys_factor": {"HSE06": 11.0, "DD-r²SCAN": 9.8, "HISS": 13.0, "r²SCAN": 8.1}}], "electron_capture": {"reaction": "Ga_As–Si_As(0) + e⁻ → Ga_As–Si_As(-1)", "centre": "neutral", "energy_released_eV": {"HSE06": 1.0, "DD-r²SCAN": 0.98, "HISS": 1.29, "r²SCAN": 0.72}, "barrier_rests_on_an_extended_curve_in": "HSE06, DD-r²SCAN, HISS and r²SCAN", "barrier_on_the_curves_eV": {"HSE06": 0.55, "DD-r²SCAN": 0.51, "HISS": 0.83, "r²SCAN": 0.43}, "Marcus's_barrier_eV": {"HSE06": 0.95, "DD-r²SCAN": 1.08, "HISS": 1.22, "r²SCAN": 0.79}, "emitted_light_eV": {"HSE06": 0.79, "DD-r²SCAN": 0.8, "HISS": 1.02, "r²SCAN": 0.58}, "its_width_at_0_K_eV": {"HSE06": 0.15, "DD-r²SCAN": 0.15, "HISS": 0.18, "r²SCAN": 0.13}, "absorbed_light_that_frees_the_carrier_eV": {"HSE06": 1.15, "DD-r²SCAN": 1.11, "HISS": 1.48, "r²SCAN": 0.82}, "doubts_on_the_cross_section": "In HSE06 the capture releases over three times its relaxation energy, where one vibration gives far too little, and other routes usually take over. The coupling along the line is very weak, as it is where symmetry forbids it, so other vibrations, or a band just past the edge, may carry the capture.", "direct_multiphonon_cross_section_at_300_K_cm²": {"HSE06": "under 1e-24", "DD-r²SCAN": "under 1e-24", "HISS": "under 1e-24", "r²SCAN": 5.8e-24}, "in_HSE06": {"coupling_eV_per_u½Å": 0.0003, "coupling_taken_at": "Ga_As–Si_As(-1)", "Sommerfeld_factor_at_300_K": 1.0}}, "hole_capture": {"reaction": "Ga_As–Si_As(-1) + h⁺ → Ga_As–Si_As(0)", "centre": "attractive", "energy_released_eV": {"HSE06": 0.35, "DD-r²SCAN": 0.37, "HISS": 0.43, "r²SCAN": 0.23}, "barrier_rests_on_an_extended_curve_in": "HSE06, DD-r²SCAN, HISS and r²SCAN", "barrier_on_the_curves_eV": {"HSE06": 0.11, "DD-r²SCAN": 0.18, "HISS": 0.12, "r²SCAN": 0.08}, "Marcus's_barrier_eV": {"HSE06": 0.04, "DD-r²SCAN": 0.07, "HISS": 0.04, "r²SCAN": 0.03}, "emitted_light_eV": {"HSE06": 0.2, "DD-r²SCAN": 0.24, "HISS": 0.24, "r²SCAN": 0.14}, "its_width_at_0_K_eV": {"HSE06": 0.1, "DD-r²SCAN": 0.1, "HISS": 0.12, "r²SCAN": 0.08}, "absorbed_light_that_frees_the_carrier_eV": {"HSE06": 0.56, "DD-r²SCAN": 0.55, "HISS": 0.7, "r²SCAN": 0.37}, "direct_multiphonon_cross_section_at_300_K_cm²": {"HSE06": 3.1e-14, "DD-r²SCAN": 5.1e-15, "HISS": 1.8e-14, "r²SCAN": 7.3e-14}, "its_range_among_the_hybrids_in_decades": 0.8, "in_HSE06": {"coupling_eV_per_u½Å": 0.033, "coupling_taken_at": "Ga_As–Si_As(0)", "Sommerfeld_factor_at_300_K": 4.5, "coefficient_at_300_K_cm³_per_s": 4.8e-07, "cross_section_cm²": {"150 K": 1.3e-14, "450 K": 4.9e-14}, "its_activation_energy_near_300_K_eV": 0.03}}, "agreement_between_methods": {"the_level_lies": {"in the gap's lower half": "HSE06, DD-r²SCAN, HISS and r²SCAN"}, "the_lower_barrier_on_the_curves_is": {"the hole's": "HSE06, DD-r²SCAN, HISS and r²SCAN"}, "the_electron's_capture_is": {"inverted": "HSE06, DD-r²SCAN, HISS and r²SCAN"}, "the_hole's_capture_is": {"inverted": "HSE06, DD-r²SCAN, HISS and r²SCAN"}, "range_of_λ_among_the_hybrids_as_percent_of_its_mean": 38}, "atoms_in_HSE06": {"orbital_that_takes_the_carrier": "By Löwdin's projections at x = 0.5 and one k-point, which can make like atoms differ, it has 19% on Ga1 (mostly p), 12% on Ga8 (mostly p), 8% on Ga7 (mostly p), 6% on As3 (mostly p) and 5% on As4 (mostly p), and 17% on the half of the atoms that is furthest from the defect.", "bonds_and_near_distances_that_change_most_Å_from_0_to_-1": ["Ga8–Ga1 2.521 → 2.392", "Ga7–Ga1 2.501 → 2.417", "Ga7–As2 2.491 → 2.529", "As3–Ga9 2.455 → 2.418", "As1–Ga8 2.467 → 2.501", "Ga8–As5 2.425 → 2.456"], "columns": "atom | place at x = 0, in Å from the defect's middle | move to x = 1, in Å | moments at x = 0 and 1, in μB | Bader charges likewise", "nearest_atoms": ["Ga1 | 0.04 1.42 1.45 | 0.00 0.05 -0.03 | 0.21 0.00 | 0.04 0.03", "Si1 | -0.04 -1.42 -1.45 | 0.00 0.01 0.00 | 0.01 0.00 | -0.27 -0.28", "Ga2 | -1.72 -0.23 -0.30 | -0.01 -0.01 0.02 | 0.01 0.00 | 0.46 0.48", "Ga3 | 1.27 -0.05 -2.90 | 0.02 0.01 0.01 | 0.00 0.00 | 0.66 0.66", "Ga4 | 1.28 -2.85 -0.08 | 0.00 0.01 0.00 | 0.00 0.00 | 0.67 0.66", "Ga5 | 1.33 -0.14 2.74 | -0.05 0.03 -0.02 | 0.01 0.00 | 0.55 0.54", "Ga6 | -1.53 -2.79 -2.83 | 0.01 0.01 0.01 | 0.00 0.00 | 0.65 0.65", "Ga7 | -1.64 2.82 2.67 | 0.00 -0.12 0.00 | 0.10 0.00 | 0.57 0.53", "Ga8 | 1.29 2.85 -0.20 | -0.02 -0.11 0.02 | 0.14 0.00 | 0.58 0.53", "As1 | 2.69 4.20 1.33 | 0.00 0.00 -0.04 | 0.04 0.00 | -0.79 -0.80", "As2 | -0.15 4.17 4.13 | -0.03 -0.02 -0.02 | 0.02 0.00 | -0.79 -0.80", "As3 | 2.72 1.38 -1.52 | 0.04 0.02 -0.04 | 0.06 0.00 | -0.79 -0.82", "As4 | -2.97 1.38 4.16 | -0.05 0.00 0.05 | 0.06 0.00 | -0.79 -0.82", "As5 | -0.15 4.26 -1.54 | 0.04 -0.01 0.01 | 0.02 0.00 | -0.81 -0.81", "Ga9 | 4.13 2.81 -2.92 | 0.03 0.00 -0.02 | 0.02 0.00 | 0.81 0.81"]}, "curves_in_HSE06": {"columns": "x | Q in u½Å | the cell's energy in eV above its own minimum, of Ga_As–Si_As(0) | of Ga_As–Si_As(-1). Brackets mark a point that the curve leaves out, as one charge's electrons are changing their state there or before it, and a dash one that wasn't obtained.", "points": ["-5.58 | -12.76 | 3.061 | –", "-3.18 | -7.26 | 1.206 | (2.419)", "-2.04 | -4.67 | 0.591 | (1.543)", "-1.00 | -2.28 | 0.143 | 0.721", "0.00 | 0.00 | 0.000 | 0.191", "0.25 | 0.57 | 0.009 | 0.109", "0.50 | 1.14 | 0.035 | 0.049", "0.75 | 1.72 | 0.077 | 0.012", "1.00 | 2.29 | 0.134 | 0.000", "1.84 | 4.21 | (0.424) | 0.147", "2.69 | 6.16 | (0.932) | 0.611", "3.54 | 8.09 | – | 1.408", "4.41 | 10.09 | – | 2.603"]}, "host_crystal": {"primitive_cell_Å": ["2.8340 -2.8341 0.0000", "-2.8340 0.0000 -2.8340", "2.8340 2.8341 0.0000"], "supercell_matrix": [[3, 6, 3], [3, 0, 3], [3, 0, -3]], "nearest_image_Å": 17, "means_over_directions_in_r²SCAN": {"optical_permittivity": 11.67, "static_permittivity": 13.6, "mean_longitudinal_optical_phonon_meV": 36}, "masses_of_one_band_and_valley_in_HSE06": {"electron": {"density_of_states": 0.061, "harmonic_mean": 0.061}, "hole": {"density_of_states": 0.58, "harmonic_mean": 0.13}}}, "notes_on_the_results": {"notes_with_values_in_HSE06_unless_they_name_another_method": ["In this host bonds that should be equal can come out slightly unequal. "]}, "run_times": ["HSE06 relaxation and search for lower electronic states in our DFT code, 3 runs (216 atoms): 26 to 46 s each on one H100.", "HSE06 in our DFT code: both charges' relaxations, the points of both curves, and the searches for lower electronic states (216 atoms): 253 s on one H100.", "HSE06 relaxation of the perfect supercell, and band edges in the primitive cell, in our DFT code (216 atoms): 13 s on one H200.", "HSE06 electron–phonon couplings with the band edges in our DFT code (216 atoms): 183 s on one H100.", "DD-r²SCAN in our DFT code: both charges' relaxations, the points of both curves, and the searches for lower electronic states (216 atoms): 383 s on one H100.", "DD-r²SCAN relaxation of the perfect supercell, and band edges in the primitive cell, in our DFT code (216 atoms): 17 s on one H100.", "HISS in our DFT code: both charges' relaxations, the points of both curves, and the searches for lower electronic states (216 atoms): 386 s on one H100.", "HISS relaxation of the perfect supercell, and band edges in the primitive cell, in our DFT code (216 atoms): 24 s on one H100.", "r²SCAN in our DFT code: both charges' relaxations, the points of both curves, and the searches for lower electronic states (216 atoms): 2,200 s on 32 vCPUs (Intel Xeon 6975P-C).", "r²SCAN relaxation of the perfect supercell, and band edges in the primitive cell, in our DFT code (216 atoms): 34 s on 32 vCPUs (AMD EPYC)."]}